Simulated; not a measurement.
{"step": "MoCl4* → MoCl3* + Cl*", "covered_by": "O*, 12 in the cell, or 10.7 a nm²", "face": "Mo(110)", "about": "Part of a network of reactions for the thermal atomic layer deposition of Mo on itself. The slab was cut from the crystal at rev-vdW-DF2's lattice (a = 3.149 Å), and is 6.7 Å thick, with its lowest 50% of atoms held. In rev-vdW-DF2's tests of this slab with Cl, CO and an adatom, a finer k-mesh than the energies' moved an energy of adsorption by up to 0.03 eV (1.5%), a wider cell (where the site was the same) by 0.02 eV (0.8%), and more held layers by 0.02 eV (0.9%), where the percentages are of those energies' mean size. ", "method": "Plane-wave PAW DFT in our DFT code. rev-vdW-DF2 made the structures and vibrations, from starts that learned potentials proposed, and r²SCAN+rVV10, optB88-vdW and RPBE are single points on those structures. optB88-vdW is close kin to rev-vdW-DF2, so their agreement shows little. RPBE has no dispersion, so it binds large fragments too weakly, to the slab and to each other. A star marks what is adsorbed. Energies are electronic, with no zero-point energy unless they say so. PET-MAD ran with D3 dispersion. The slab is Mo64, with its lowest 32 atoms held, in a cell of 1.12 nm² by 25 Å, with a dipole correction. Its k-mesh is 2×2 shifted for structures and 3×3 for energies, which are extrapolated from a Gaussian smearing of 0.2 eV. Each energy had a search for lower electronic states. rev-vdW-DF2's also tested for a magnet, and the other methods have spin only where it found one. In a bond or a structure the slab's atoms are marked (s) and the layer's (l), and z is from the slab's highest atom under the layer alone. Atoms count as bonded within 1.22 times the sum of their covalent radii plus 0.1 Å, and hollows of different stacking aren't told apart. Wavenumbers are with the slab held still, so by the reduced mass the stretch of a bond to one of its atoms is too low, by up to about half where that atom is much the lighter. The layer is held still too, so the stretch of a heavy atom's bond to one of its light atoms can be several times too low. The layer's copies are spectators, and whatever the equation names is added to them. Every structure has that same count, which stay whole on the slab but are arranged anew, and its energy is taken against the layer alone, as its own search arranged it, which needn't be the lowest way. What is added can squeeze the spectators into the rest of a small cell, which can cost more than on a wide face at this coverage. Only a metal atom that is added, bare or in a complex, may bond to spectators, and not if one of its ligands is their like. Any other bond to one counts as another species, and so as another step. Whether such a layer would form, or last at a process's temperature, isn't tested here. Each reactant and product is at its lowest found, in a cell of its own with the whole layer. But MoCl4* was sought by landing the free molecule, so a lower form may lie behind a barrier. A path may pass through such a form, and the values still count from the given one.", "the_layer_alone_in_rev-vdW-DF2": {"copies_by_their_bonds": {"O to 3 Mo": 11, "O to 4 Mo": 1}}, "search": "The learned potential PET-MAD began 18 scans and 40 guesses with the bonds half made, tried tops in 80 further arrangements of the spectators, and refined the lowest. DFT tried 3 of its lowest paths, and a lower one may exist. Moves between sites, of the spectators too, are taken to be faster than the step.", "known_errors": ["Against 15 barriers of small molecules on Ru, Rh, Ir and NiAl, derived from measurements (three are those of functionals that match molecular beams, one of them RPBE), the mean absolute error was 0.41 eV (46% of the mean size) in rev-vdW-DF2, 0.50 (55%) in r²SCAN+rVV10, 0.35 (39%) in optB88-vdW and 0.16 (18%) in RPBE. On average rev-vdW-DF2 put the 7 from the gas 0.56 eV (77%) too low, the 5 splittings on the surface 0.29 eV (31%) too low and the 3 recombinations 0.28 eV (22%) too high. In rev-vdW-DF2, 29 differences between them of over 0.2 eV (0.87 on average) were 58% off, and 86% had the right sign. So rev-vdW-DF2 missed our pass mark (0.2 eV and 25%, with differences under 50% off and 85% right in sign). RPBE met it. Trends between faces are barely tested. No measured case had a halogen, a precursor or a large ligand, or was on Mo or a silicide.", "In all 26 whole reactions that were checked against tabulated enthalpies (of metal halides, carbonyls and RuO₄), all four methods put the way from the gaseous precursor to the film too far uphill, by a mean 1.6 to 1.9 eV a molecule (47% to 57% of the mean size). Their spread doesn't show this error, and how it's shared among the steps is unknown.", "That check is of clean faces. Among spectators only two values were checked, water's binding among O on Ru and CO's barrier to burning among O on Rh (with 0.44 of a layer, against the measured 0.5), and the mean absolute error was 0.18 eV (20% of the mean size) in rev-vdW-DF2, 0.33 (37%) in r²SCAN+rVV10, 0.18 (21%) in optB88-vdW and 0.27 (30%) in RPBE. These are too few for a pass.", "A lower arrangement may exist. A fragment that is no step's reactant has seldom had such a start.", "Of 161 random states and tops on covered faces, a search twice as long from another seed found one lower by over 0.1 eV for 29 (18%), by 1.12 eV at most, and only a higher one for 25. It found one for 1 of the 2 that had none.", "In 14 random cases with no spin in the narrower cells, VASP's r²SCAN+rVV10 gave the saddles' heights over their two ends within 0.008 eV of this program's on average (1.0% of their mean size), and 0.04 eV at worst."], "outcome": "The top is a saddle that was converged on DFT's forces, with a negative curvature along its mode. DFT relaxations from its two sides gave the structures before and after it. Those could stop at 0.05 eV/Å, so either may be a shelf and no true minimum. DFT also followed that first stretch, and its top lies 0.03 eV lower in rev-vdW-DF2.", "top_above_the_reactants_eV": {"covered": {"rev-vdW-DF2": 0.05, "r²SCAN+rVV10": 0.04, "optB88-vdW": 0.04, "RPBE": 0.05, "range": "0.01 eV, of values near zero (0.01 eV without RPBE)"}, "clean": {"rev-vdW-DF2": 0.17, "r²SCAN+rVV10": 0.18, "optB88-vdW": 0.17, "RPBE": 0.16}}, "top_above_the_free_molecule_eV": {"covered": {"rev-vdW-DF2": -2.86, "r²SCAN+rVV10": -2.95, "optB88-vdW": -2.66, "RPBE": -0.32, "range": "2.63 eV, 120% of their mean size (0.29 eV without RPBE)", "signs": "agree"}, "clean": {"rev-vdW-DF2": -5.58, "r²SCAN+rVV10": -5.73, "optB88-vdW": -5.47, "RPBE": -3.43}}, "rise_of_the_top_from_the_clean_face_eV": {"rev-vdW-DF2": 2.71, "r²SCAN+rVV10": 2.78, "optB88-vdW": 2.81, "RPBE": 3.12, "range": "0.41 eV, 14% of their mean size (0.10 eV without RPBE)", "signs": "agree"}, "entrance": "PET-MAD pressed the molecule through the layer onto the slab and lifted it off in several ways, and DFT relaxed only the highest point of the lowest one or two, with the height of its centre held and springs that keep its bonds from stretching far, which can raise it. A point whose layer then moved by over 0.8 Å is passed over, so the easiest way in may be lower. It lay 4.1 Å from the slab, and at -0.39 eV against the free molecule in rev-vdW-DF2. So no clear barrier over the gas was seen, but the potential may hide one further in. The layer moved by up to 0.3 Å in that relaxation, so a point further in may lie higher.", "rates": {"about": "By transition-state theory, at kT/h over the highest in free energy of the top and the two sides, with no tunnelling, diffusion or count of equivalent paths. Where two fragments meet, a constant is per site, and is to be multiplied by both coverages. The adsorbate's atoms vibrate harmonically on a rigid slab, with imaginary modes and those under 50 cm⁻¹ raised to that, which understates the entropy of what is loosely bound. They leave out the layer's own vibrations and the entropy of its arrangements. The products apart have no energy here, so no rise to them is counted.", "°C": [200, 300, 400], "forward": {"rev-vdW-DF2_zero_point_change_to_the_top_eV": -0.01, "rev-vdW-DF2_prefactor_over_the_top_at_300_°C_per_s": "2.6e+12", "log10_rate_constant_per_s": {"rev-vdW-DF2": [12.0, 12.1, 12.1], "r²SCAN+rVV10": [12.1, 12.1, 12.2], "optB88-vdW": [12.1, 12.2, 12.2], "RPBE": [11.9, 12.0, 12.1], "range": [0.2, 0.2, 0.1], "range_without_RPBE": [0.1, 0.1, 0.1]}}, "from_the_gas": {"about": "Of an ideal gas that is trapped at every collision, and then either leaves or takes this step, on 15 sites a nm². It assumes a free way to where the path begins, which may be a ready hole in the layer, so the real chance may be orders of magnitude lower.", "collisions_per_site_and_s_at_10_Pa": [5200.0, 4800.0, 4400.0], "log10_chance_per_collision_if_the_way_in_is_free": {"rev-vdW-DF2": [0.0, 0.0, 0.0], "r²SCAN+rVV10": [0.0, 0.0, 0.0], "optB88-vdW": [0.0, 0.0, 0.0], "RPBE": [-4.2, -4.6, -4.8], "range": [4.2, 4.6, 4.8], "range_without_RPBE": [0.0, 0.0, 0.0]}}}, "in_rev-vdW-DF2": {"apart": {"MoCl4*": "Mo to 4 Mo; Cl to 3 Mo (×2); Cl to 1 Mo; Mo to a spectator's O", "Cl*": "Cl to 3 Mo"}, "along_the_path": {"before": {"eV_against_the_top_on_the_structures_mesh": -0.04, "parting_Mo1–Cl3_Å": 2.43, "bonded": "Mo to 4 Mo; Cl to 3 Mo (×2); Cl to 1 Mo; Mo to a spectator's O"}, "top": {"eV_against_the_top_on_the_structures_mesh": 0.0, "parting_Mo1–Cl3_Å": 2.6, "bonded": "Mo to 4 Mo; Cl to 3 Mo (×2); Cl to 1 Mo; Mo to a spectator's O"}, "after": {"eV_against_the_top_on_the_structures_mesh": -0.47, "parting_Mo1–Cl3_Å": 3.5, "bonded": "Mo to 4 Mo; Cl to 3 Mo (×2); Cl to 1 Mo; Mo to a spectator's O"}}, "at_the_top": {"bonds_to_the_slab_Å": {"Mo1–Mo(s)": [2.6, 2.67, 2.7, 2.95], "Cl2–Mo(s)": [2.44, 2.56, 2.64], "Cl3–Mo(s)": [2.5], "Cl4–Mo(s)": [2.59, 2.87, 2.97]}, "own_bonds_Å": {"Mo1–Cl3": 2.6, "Mo1–Cl4": 2.4, "Mo1–Cl5": 2.31}, "bader_charge_e": -0.67, "bader_charges_e": {"Mo1": 1.15, "Cl2": -0.42, "Cl3": -0.49, "Cl4": -0.45, "Cl5": -0.47}, "work_function_eV": {"the_layer_alone": 5.94, "with_it": 6.25}, "wavenumbers_cm-1": "38i 61 107 119 131 152 155 174 186 198 217 252 270 310 370", "to_the_nearest_spectators_Å": ["Mo1–O(l) 2.11", "Cl4–O(l) 2.82", "Cl2–O(l) 2.83"], "structure_Å": "Mo1 0.00 0.00 1.83; Cl2 -2.28 -2.17 1.83; Cl3 -1.12 2.32 2.22; Cl4 2.29 0.68 2.12; Cl5 -0.44 -0.39 4.06; Mo(s) -0.86 -1.33 -0.23; Mo(s) -1.55 1.25 0.00; Mo(s) 1.85 -1.19 -0.14; Mo(s) 1.16 1.51 -0.06; Mo(s) -3.55 -1.24 -0.04; Mo(s) -2.58 -3.84 -0.09; Mo(s) 3.87 1.43 -0.16; O(l) 0.49 -1.95 1.21; O(l) 1.49 3.16 1.04; O(l) -5.01 -2.12 1.08"}}, "notes": ["Where a top lies below the reactants or the products, the barrier is only the rise to the higher of those."], "doubts": ["Some of these results are doubtful; see the notes after them."], "notes_on_the_results": {"doubts": ["On PET-MAD 8 of 56 starts of MoCl4* broke up, so it may split where it reaches the slab, as most of those starts put it in a ready hole in the layer. Its state is only the lowest that stayed whole.", "In MoCl4* one Mo–Cl bond is 2.96 Å, against another's 2.32, so that ligand has nearly left.", "In rev-vdW-DF2 4 of 5 starts of MoCl4* on the clean face didn't stay as they were. The lowest of those became MoCl2* + 2 Cl*, 0.98 eV below the given state, which may be short-lived.", "On PET-MAD 63 of 64 starts of MoCl4* on the clean face broke up, so it may split as it lands. Its state is only the lowest that stayed whole."]}, "run_times": ["a search for a fragment's layers with the learned potential PET-MAD (89 atoms): 1,288 s on 16 vCPUs (AMD EPYC).", "anneals by molecular dynamics, and relaxations with a learned potential, and not DFT (76 atoms): 125 s on one shared H100.", "relaxations with a learned potential, and not DFT (76 atoms): 2 s on one shared H100.", "rev-vdW-DF2 relaxation of a slab in our DFT code, 4 runs (76 atoms): 40 to 62 s each on 16 vCPUs (AMD EPYC).", "rev-vdW-DF2 single point on a slab in our DFT code, with a search for lower electronic states, 4 runs (76 to 81 atoms): 20 to 692 s each on 16 vCPUs (AMD EPYC).", "a search for a fragment's poses with the learned potential PET-MAD (69 atoms): 373 s on 16 vCPUs (AMD EPYC).", "a search for a step's saddles with the learned potential PET-MAD, 2 runs (69 to 81 atoms): 458 to 1,369 s each on 16 vCPUs (AMD EPYC, Intel Xeon).", "a search for a fragment's poses among spectators with the learned potential PET-MAD (81 atoms): 454 s on 16 vCPUs (AMD EPYC).", "rev-vdW-DF2 search for a saddle and its ends in our DFT code, with the learned potential PET-MAD choosing the steps, 2 runs (81 atoms): 835 to 861 s each on 16 vCPUs (AMD EPYC, Intel Xeon).", "r²SCAN+rVV10 single point on a slab in our DFT code, with a search for lower electronic states, 2 runs (76 to 81 atoms): 150 to 1,332 s each on 16 vCPUs (AMD EPYC, Intel Xeon).", "optB88-vdW single point on a slab in our DFT code, with a search for lower electronic states, 2 runs (76 to 81 atoms): 58 to 68 s each on 16 vCPUs (AMD EPYC).", "RPBE single point on a slab in our DFT code, with a search for lower electronic states, 2 runs (76 to 81 atoms): 35 to 57 s each on 16 vCPUs (AMD EPYC).", "rev-vdW-DF2 force constants of an adsorbate by finite differences in our DFT code (81 atoms): 425 s on 16 vCPUs (AMD EPYC)."]}